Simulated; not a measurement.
{"formula": "Sr3Y4S8", "space_group": "C2/m", "property": "optical response and colour of a metal", "method": {"name": "r²SCAN+rVV10", "program": "dft", "known_error": "In our tests on 21 metals, its reflectance near 633 nm missed the measured one by 4 percentage points in the median, but by 19 to 28 in copper, TiN and AuAl₂, and in an earlier test by 38 in VN."}, "notes": ["The spectrum is that of independent particles, without local fields or spin–orbit coupling. The free electrons' damping isn't calculated, but taken as 0.1 eV. The transitions between bands are smeared by 0.1 eV, and their lifetimes, which would smooth peaks and dips, are left out.", "A reflectance is a flat surface's at normal incidence, and the colour is that of its mirror reflection in daylight. They and ε are means over polarisations. The film is free-standing and has that mean ε, and the sunlight is AM1.5G. The sphere is far smaller than the wavelength, and a value for a range is a mean over photon energy. The dip is the lowest clear local minimum from 390 to 750 nm, and its place is only rough.", "The lowest plasmon is taken as the first energy at which ε₁ rises through zero with an ε₂ under 2, or under 5 if that zero is sharp. The strongest peak of energy loss can lie far higher."], "structure": {"cell": {"a": 11.39, "b": 11.424, "c": 7.996, "beta": 134.26}, "sites": [["Sr", "2a", 0, 0, 0], ["Sr", "4e", 0.25, 0.25, 0], ["Y", "2b", 0, 0.5, 0], ["Y", "2d", 0, 0.5, 0.5], ["Y", "4f", 0.25, 0.25, 0.5], ["S", "4g", 0, 0.2569, 0], ["S", "4h", 0, 0.2582, 0.5], ["S", "4i", 0.2625, 0, 0.5143], ["S", "4i", 0.2716, 0, 0.0242]], "relaxed_in": "r²SCAN+rVV10", "starting_structure": "a calculated one from the Alexandria database"}, "values": {"unscreened_plasma_energy_of_free_electrons_eV": 3.36, "least_unscreened_plasma_energy_over_polarisations_eV": 3.08, "polarisation_of_plasmon_and_onset": "in the direction in which the crystal conducts best", "lowest_plasmon_eV": 1.61, "interband_onset_eV": null, "width_of_clear_window_above_plasmon_eV": 2.11, "reflectance_percent": {"450 nm": 12, "550 nm": 7, "633 nm": 5, "650 nm": 4}, "permittivity_at_633_nm": {"ε1": 2.1, "ε2": 0.69}, "dip_in_reflectance": {"wavelength_nm": 670, "reflectance_percent": 4}, "interband_ε2": {"0.5 eV": 0.95, "0.75 eV": 1.4, "1 eV": 0.83, "1.25 eV": 0.55, "1.5 eV": 0.65, "2 eV": 0.52, "3 eV": 0.16, "5 eV": 4.0}, "colour_CIELAB": {"L*": 33, "a*": -2, "b*": -15, "C*": 15}, "sunlight_absorbed_by_an_opaque_piece_percent": 67, "daylight_through_a_10_nm_film_percent": 93, "width_of_hyperbolic_range_eV": 0.18, "absorption_of_a_small_sphere_in_water_um2_per_um3": {"400 to 700 nm": 2.4, "700 to 1350 nm": 27}, "mean_interband_ε2_from_800_to_2500_nm": 0.85}, "ground_state": {"method": "r²SCAN+rVV10", "program": "dft", "energy_above_hull_meV_per_atom": 72, "magnetic_order": "none"}, "notes_on_the_results": {"notes": ["The free electrons' plasma energy is 3.36 eV (3.6 perpendicular to the ab plane, 3.4 along b and 3.1 along a). The plasmon is given for light polarised in the direction in which the crystal conducts best. With the transitions between bands, the lowest plasmon lies at 1.61 eV, where that polarisation's ε₁ rises through zero and ε₂, with the free electrons' part, is 0.55.", "Up to 8 eV, the mean ε₂ of the transitions between bands has local peaks of 1.6 at 0.8 eV, 0.86 at 1.7 eV and 6.9 at 7.2 eV. For light polarised in the direction in which the crystal conducts best, the ε₂ of the transitions between bands is already over 1 at 0.3 eV, the lowest energy that is looked at, so no onset is given. But it falls under 1 higher up. Counting only energies below 5 eV, it stays there longest from 0.66 eV, and that stretch ends at 3.73 eV. It stays under 1 from the plasmon up to 3.73 eV, which is a clear window of 2.11 eV.", "At 633 nm, depending on the polarisation, the reflectance runs from 4 to 6%, a contrast of 2 points.", "Between 0.5 and 5 eV, a small sphere of it in water absorbs with its most prominent peak at 1.25 eV, where its cross-section for each volume is 74 μm² per μm³ and ε is −3.5 + 1.1i for the polarisation that absorbs most. The sphere's plasmon needs ε₁ near −3.5 and a small ε₂.", "From 1.35 eV to 1.53 eV the crystal is hyperbolic: ε₁ is negative for one polarisation and positive for another, and in both larger in size than ε₂. The loss matters least at 1.48 eV, where ε is −1.1 + 0.71i perpendicular to the ab plane and 2.0 + 1.4i along a. Its lower end is set by the positive ε₁, and just beyond it ε is 0.91 + 0.96i along a. Its upper end is set by the negative ε₁, and just beyond it ε is −0.56 + 0.63i perpendicular to the ab plane."]}, "run_times": {"this_property": ["r²SCAN+rVV10 single point with independent-particle optics (15 atoms, 180 k-points, 90-point k-mesh for the optics, 201 bands, k·p interpolation between the k-points): 65 s on 16 vCPUs (AMD EPYC)."]}}